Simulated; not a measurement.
{"property": "core-level binding energies and their shifts (XPS)", "surface": "hydroxylated wurtzite ZnO(10-10), with 3.0 terminal OH, 3.0 bridging OH and 3.0 H₂O per nm²", "species": "What this step leaves on the surface.", "step": "First ligand exchange, on hydroxylated wurtzite ZnO(10-10), with 3.0 terminal OH, 3.0 bridging OH and 3.0 H₂O per nm²: GaMe₃ binds at O–H and loses Me as CH₄", "equation": "O–H* + GaMe₃ → O–GaMe₂* + CH₄", "notation": "A star marks what is bound to the surface. Me is methyl.", "molecules": ["GaMe₃, trimethylgallium (TMGa)", "CH₄, methane"], "structure_from": "r²SCAN+rVV10 in our DFT code relaxed it, after a search with a learned potential. In that functional the step's energy is -2.14 eV, where a negative one is downhill. That doesn't show that the step occurs, and the product may have lower forms.", "series": ["Core levels after a step on several surfaces: GaMe₃ binds at X–H and loses Me as CH₄, changing the surface", "Core levels after a step on hydroxylated wurtzite ZnO(10-10), with 3.0 terminal OH, 3.0 bridging OH and 3.0 H₂O per nm²: MMe₃ binds at O–H and loses Me as CH₄, changing the central atom M"], "slab": "The slab was cut from the bulk crystal, with 4 bilayers, of which the lowest 2 are held. Water was partly split on it, at places that were sought with the learned potential PET-MAD and ranked in r²SCAN+rVV10. Its back has the same ending, which is held too. Here its cell has 80 O, 64 Zn, 37 H, Ga and 2 C in all, on 1.34 nm², which makes 0.75 of the added species per nm².", "definition": "A binding energy is the energy that takes one electron out of that atom's core shell, with the other electrons relaxed and the nuclei held, as in the main line of an X-ray photoelectron spectrum (XPS). It counts from the clean face's vacuum level, with the substrate's own lines held where they are on the clean face, as spectra are aligned in practice. A measured spectrum counts from the sample's Fermi level, and so lies several eV lower, so it's the distances between the lines here, the substrate's included, that compare with one. A shift is this line less the other, so that a positive one is a higher binding energy. Its initial-state part is the change in the depth of the shell's Kohn–Sham level without a hole, and its final-state part is the rest, which is negative where the hole is better screened. Satellites, multiplets and vibrations are left out.", "method": "Plane-wave PAW DFT in VASP 6.6.1, in r²SCAN, HSE06 and PBEsol, all on that one structure, with a cutoff of 450 eV, real-space projectors, Gaussian smearing of 0.05 eV, the Γ point, and the Coulomb kernel cut off across the vacuum. The PAW files are O, Zn, H, Ga_d and C. Each energy is the difference of two self-consistent total energies, with and without the hole (ΔSCF). The hole is spherical and has no spin, and the rest of the core is frozen. The runs have no spin. The electron leaves the slab. Our own classical correction turns the thin slab, with a hole in every cell, into a thick solid with one hole. It treats the hole as a charge in a layered dielectric (after Komsa and Pasquarello, Phys. Rev. Lett. 110, 095505, 2013), whose permittivity is the slab's own answer to a field in r²SCAN. With a hole the bands' fillings are held, with few or no empty bands, so VASP's warnings of too few bands and of their order are expected. The energy is minimised until a step gains under 3 meV, or for at most 16 steps (twice, if those still gain over 30), in PBEsol from the ground state's orbitals, and then in each other functional from the last one's. That aims at the state which grows out of the ground state, though where the hole pulls an empty level down, electrons can drift into it. Charges are Bader's, from critic2, and count the hole's own. They're only a rough guide to a shift, since a hole makes its atom's basin swell, and the border between two atoms of one element moves easily. So a species' gain of Bader electrons overstates what the hole draws from the slab, most of all where its atom is bonded to the surface. A bond here is a distance within about 0.4 Å of the sum of two covalent radii.", "scale": "The calculation gives only differences, so each functional is made to match one measured line of each element, which no shift depends on: Ga 2p3/2 at 1116.4 eV from the Fermi level in gallium (as given by the X-Ray Data Booklet), with HSE06 made to match r²SCAN on GaMe3 gas instead; C 1s at 290.84 eV in CH4 gas (as given by Wang and Chong, 2025); O 1s at 539.9 eV in H2O gas (as given by Ozaki et al., 2016); Zn 2p3/2 at 1021.8 eV from the Fermi level in zinc (as given by the X-Ray Data Booklet), with HSE06 made to match r²SCAN on ZnMe2 gas instead. ", "known_errors": "Our lab check was on OH, water and small molecules on oxides, half of them on TiO₂. r²SCAN missed 14 measured shifts between two lines of one element in one sample by 0.30 eV on average, or 11% of their mean size (HSE06 by 0.31 eV and PBEsol by 0.29 eV), and by 1.1 at most, and had the right sign in 14 of the 14 of 0.2 eV or more. It missed 4 distances between lines of unlike elements by 0.34 eV on average, or 0.16% (HSE06 by 0.26 eV and PBEsol by 0.53 eV), and by 0.5 at most. That met our own marks. It had no case like this one, with such a species on this sort of substrate, so these values' errors may be larger. The scale of Ga and Zn is set in a metallic crystal, and carries over to other materials less well. On such scales r²SCAN's binding energies of gases were off from measurements by -0.1 to +0.1 eV for Sn, -1.2 to -0.3 eV for Ti, -1.1 to -0.3 eV for Cr, +0.3 to +0.4 eV for Fe and +0.2 to +0.9 eV for Co (at most 0.3%), and no other element was tested. A distance between such a line and another element's has that error too, and shifts between like compounds should be surer. On the molecules by which we chose the PAW files, r²SCAN's shifts differed on average from those of all-electron PySCF, whose whole core relaxes, by 0.04 eV for Ga (2%; 4 molecules; 0.29 eV in the final-state part alone), 0.05 eV for C (1%; 10 molecules; 0.03 eV in the final-state part alone), 0.03 eV for O (2%; 8 molecules; 0.05 eV in the final-state part alone) and 0.14 eV for Zn (6%; 3 molecules; 0.29 eV in the final-state part alone). In tests on a few insulators and semiconductors, a line moved by 0.03 eV on average and 0.16 at most with the holes twice as far apart, at the same coverage (21 holes, in PBEsol); by 0.03 eV on average and 0.10 at most with a thicker slab (9 holes, in PBEsol); by 0.01 eV on average and 0.08 at most with a finer k-mesh (15 holes, in PBEsol); by 0.03 eV on average and 0.13 at most with a cutoff of 600 eV and exact projectors (9 holes, in r²SCAN). Between our thin slabs of one compound, the distance of the substrate's own lines from each other varies by up to about 0.4 eV (0.7 in SrTiO₃). No shift of a surface species from a free molecule was checked against measurements, and such a one also has the error of the face's vacuum level. The lines are for this coverage, and include the field of the species in the other cells. In three PBEsol tests outside metals, a quarter of the coverage moved a line by 0.14 to 0.37 eV, or 14 to 27% of the species' change to the vacuum level. A line also depends on its structure: bonds 0.02 Å shorter moved one molecule's Hf 4f by 0.22 eV.", "substrate": {"about": "Its own lines are of a hole on one atom near the clean slab's middle, which is only 6 Å under its outermost atoms, moved by their initial-state shifts to the mean of that element's atoms there.", "binding_energy_eV": {"Zn 2p3/2": {"r²SCAN": 1025.69, "HSE06": 1025.85, "PBEsol": 1025.55}, "O 1s": {"r²SCAN": 534.95, "HSE06": 534.95, "PBEsol": 535.05}}, "electronic_permittivity_in_the_slab's_middle_in_r²SCAN": 4.3, "change_of_the_vacuum_level_from_the_clean_face's_in_r²SCAN_eV": 0.06}, "lines": [{"line": "Ga 2p3/2", "atom": "Ga1", "which_is": "Ga in C2H6Ga, bonded to 2 C, and to 2 O of the surface", "atoms_like_it_with_itself": 1, "bond_lengths_ang": {"C": [1.95, 1.96], "surface O": [1.91, 2.02]}, "height_over_the_clean_face's_outermost_heavy_atom_ang": 1.3, "binding_energy_eV": {"r²SCAN": 1121.75, "HSE06": 1121.85, "PBEsol": 1121.56}, "shifts": [{"from": "free GaMe3's Ga bonded to 3 C", "eV": {"r²SCAN": -1.41, "HSE06": -1.31, "PBEsol": -1.51}, "initial-state_part_in_r²SCAN_eV": -0.53, "final-state_part_in_r²SCAN_eV": -0.88}], "in_r²SCAN": {"bader_charge_without_and_with_the_hole_e": [1.49, 1.82], "species'_gain_of_bader_electrons_with_the_hole": 0.24, "correction_for_the_hole's_images_already_included_eV": 3.02}}, {"line": "C 1s", "atom": "C2", "which_is": "C in C2H6Ga, bonded to 3 H and Ga", "atoms_like_it_with_itself": 2, "bond_lengths_ang": {"H": [1.09, 1.09, 1.09], "Ga": [1.95]}, "height_over_the_clean_face's_outermost_heavy_atom_ang": 1.9, "binding_energy_eV": {"r²SCAN": 288.49, "HSE06": 288.58, "PBEsol": 288.49}, "shifts": [{"from": "free GaMe3's C bonded to 3 H and Ga", "eV": {"r²SCAN": -1.08, "HSE06": -1.01, "PBEsol": -1.18}, "initial-state_part_in_r²SCAN_eV": -0.12, "final-state_part_in_r²SCAN_eV": -0.96}], "in_r²SCAN": {"bader_charge_without_and_with_the_hole_e": [-0.43, -1.19], "species'_gain_of_bader_electrons_with_the_hole": 0.13, "correction_for_the_hole's_images_already_included_eV": 3.11}}, {"line": "O 1s", "atom": "O3", "which_is": "surface O bonded to H and Zn, and to Ga of the species", "atoms_like_it_with_itself": 1, "bond_lengths_ang": {"H": [0.99], "Zn": [1.95], "species Ga": [1.91]}, "hydrogen_bonds": ["donated to O, 1.78 Å from the H"], "height_over_the_clean_face's_outermost_heavy_atom_ang": 0.0, "binding_energy_eV": {"r²SCAN": 535.94, "HSE06": 535.96, "PBEsol": 535.91}, "shifts": [{"from": "the substrate's own line", "eV": {"r²SCAN": 0.99, "HSE06": 1.01, "PBEsol": 0.87}, "initial-state_part_in_r²SCAN_eV": -0.09, "final-state_part_in_r²SCAN_eV": 1.08}], "in_r²SCAN": {"bader_charge_without_and_with_the_hole_e": [-1.32, null], "correction_for_the_hole's_images_already_included_eV": 2.82}}, {"line": "O 1s", "atom": "O4", "which_is": "surface O bonded to H and Zn, and to Ga of the species", "atoms_like_it_with_itself": 1, "bond_lengths_ang": {"H": [0.97], "Zn": [1.97], "species Ga": [2.02]}, "hydrogen_bonds": ["accepted from O, 1.90 Å from the H"], "height_over_the_clean_face's_outermost_heavy_atom_ang": 0.1, "binding_energy_eV": {"r²SCAN": 536.83, "HSE06": 536.86, "PBEsol": 536.77}, "shifts": [{"from": "the substrate's own line", "eV": {"r²SCAN": 1.88, "HSE06": 1.91, "PBEsol": 1.72}, "initial-state_part_in_r²SCAN_eV": 0.6, "final-state_part_in_r²SCAN_eV": 1.28}], "in_r²SCAN": {"bader_charge_without_and_with_the_hole_e": [-1.28, null], "correction_for_the_hole's_images_already_included_eV": 2.83}}], "agreement_of_the_functionals": {"shifts_whose_sign_they_agree_on": 4, "shifts_whose_sign_they_disagree_on": 0, "their_mean_span": "0.17 eV, or 13% of the shifts' mean size"}, "clean_face's_top_atoms'_binding_energies_in_r²SCAN_eV": ["O bonded to H and Zn, 0.0 Å deep: 536.17", "O bonded to 2 H and Zn, 0.0 Å deep: 537.30", "O bonded to H and 3 Zn, 1.6 Å deep: 536.60", "O bonded to 3 Zn, 1.6 Å deep: 534.72", "O bonded to 4 Zn, 2.6 Å deep: 534.95"], "structure": {"about": "In Å, with z along the outward normal. The atoms with lines are numbered, and the rest of the species and the slab's nearest atoms follow.", "cell_ang": [[12.903, 0.0, 0.0], [0.0, 10.392, 0.0], [0.0, 0.0, 27.0]], "atoms": ["Ga1 0.00 0.00 0.00", "C2 -0.01 1.85 0.63", "O3 1.40 -0.09 -1.29", "O4 -1.58 -0.08 -1.25", "C -0.10 -1.75 0.87", "H 0.00 -2.54 0.12", "H -1.05 -1.89 1.39", "H 0.71 -1.89 1.60", "H 0.80 2.05 1.33", "H 0.11 2.53 -0.22", "H -0.95 2.11 1.12", "H -2.42 0.00 -0.77", "H 1.52 -1.00 -1.65", "H -1.60 -1.78 -2.10", "Zn 1.60 1.04 -2.86", "Zn -1.60 0.95 -2.93", "H 1.52 4.15 -1.71", "H -1.54 3.48 -2.11", "H 0.40 5.07 -1.10", "O 1.62 -2.26 -2.90", "O -1.60 -2.28 -2.95", "O -0.01 0.38 -3.89", "O 1.38 5.06 -1.30", "O -1.27 5.04 -1.30", "O 1.62 2.96 -2.89", "O -3.23 0.37 -3.85", "O 3.23 0.38 -3.83", "O -1.60 2.94 -2.94", "Zn 0.10 -1.59 -3.86", "H -1.83 5.20 -0.53", "H 4.63 -0.02 -0.55", "Zn 3.16 -1.59 -3.83", "O -5.03 -0.15 -1.32", "Zn -3.29 -1.60 -3.86", "H -4.91 -1.05 -1.75"]}, "run_times": ["the ground state of a slab in VASP, in PBEsol and then r²SCAN and then HSE06, with its answer to a field (184 atoms): 3,333 s on 16 vCPUs (Intel Xeon).", "a core hole of a slab in VASP, in PBEsol and then r²SCAN and then HSE06, 4 runs (184 atoms): 2,465 to 4,299 s each on 16 vCPUs (AMD EPYC, Intel Xeon)."]}